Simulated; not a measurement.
{"material": "P2₁3 RhSi(110) on Cmcm SrSn(010)", "family": "joints between two conductors", "design": {"substrate": "SrSn", "film": "RhSi", "fit": 1}, "method": "One abrupt interface between two stoichiometric slabs in vacuum, at 0 K, with the film strained to the substrate. Indices are on the axes of each space group's standard setting. Each crystal was relaxed beforehand in r²SCAN+rVV10 in VASP. The learned potential PET-MAD ranked its faces and endings, and with D3 chose the arrangement, and but for magnetic metals and some other magnets set the film's thinning and inner displacements and each slab's far face, which DFT holds as they are. r²SCAN+rVV10 in our DFT code (PAW, 480 eV, dipole correction) relaxed up to 6 Å on each side of the interface, and the same atoms of each slab alone, for up to three pairs of endings. The values are those of the pair with the highest work of separation less the cost of its two cuts, which is the potential's less what the bare slabs gain in DFT.", "check_against_measurements": {"summary": "The works were compared with published values for 30 pairs. The 6 pairs of solid elements, whose values rest on estimated surface energies, were 0.27 J/m² off (root mean square), but the 24 of a metal on a carbide, nitride or boride, mostly measured as liquid drops and then raised by 28% (the median by which the solid metals' calculated surface energies exceed their liquids' measured surface tensions), were 1.3 J/m² too high on average, and their differences hardly beat predicting none (1.15 against 1.26 J/m²). The work functions of 41 faces, nearly all of elements, were 0.31 eV off, and 0.11 eV too low on average. Works between other compounds, and the distance, are unchecked. About a fifth of the library was added after this comparison: most of its magnets, ordered alloys and semimetals, every crystal of over 24 atoms, and those with Pr, Nd or a noble gas.", "properties": {"work of separation": {"bar": "missed, with an error in a change of 1.18 J/m², against a bar of 0.45 and 1.44 for predicting no change", "least_change_taken_as_resolved": "1.45 J/m²"}, "contact potential": {"bar": "missed, with an error in a change of 0.41 eV, against a bar of 0.30 and 0.82 for predicting no change", "least_change_taken_as_resolved": "0.45 eV"}}}, "warnings": ["Nothing tests how far the two crystals would react in time, or whether this interface could be grown. Other faces, endings or oxygen contents can give very different values."], "substrate": {"formula": "SrSn", "space_group": "Cmcm", "lattice_lengths_A": [5.071, 12.067, 4.5], "face": "(010)", "cells_in_the_ending": 1, "outer_planes_before_relaxing": "Sr, Sn at 0.7 Å, Sn at 2.6 Å", "on_the_relaxed_bare_face": "each element's outermost atom lies at a depth of 0.0 Å for Sr and 0.5 Å for Sn", "bare_work_function_eV": 2.07}, "film": {"formula": "RhSi", "space_group": "P2_13", "lattice_lengths_A": [4.678, 4.678, 4.678], "face": "(110)", "cells_in_the_ending": 1, "outer_planes_before_relaxing": "Si, RhSi at 0.6 Å, Rh at 1.2 Å, Rh at 1.6 Å", "on_the_relaxed_bare_face": "each element's outermost atom lies at a depth of 0.0 Å for Si and 0.5 Å for Rh", "note": "The lattice lengths are the unstrained crystal's, and the bare levels the strained film's.", "bare_work_function_eV": 5.13}, "fit": "3 cells of RhSi(110) on 4 of SrSn(010), with [001] along [001], in 91.3 Å² and 128 atoms; the film is strained by +2.2% and −3.8% in the plane and +1.5% along its normal", "values": {"work_of_separation_J_per_m2": 1.54, "shortest_distance_across_A": 2.76, "contact_potential_eV": 3.06}, "standard_errors": {}, "definitions": {"work_of_separation_J_per_m2": "The energy to part the interface into two relaxed slabs, with the film still strained.", "shortest_distance_across_A": "The shortest distance between an atom of the substrate and one of the film.", "contact_potential_eV": "The film's work function less the substrate's, on the bare faces that join."}, "search": ["the learned potential PET-MAD, with D3's dispersion, relaxed 32 placings, and has a work of separation of 1.56 J/m² for this one", "SrSn ends, before relaxing and in one cell of its face, in Sr, Sn at 0.7 Å, Sn at 2.6 Å", "RhSi ends, before relaxing and in one cell of its face, in Si, RhSi at 0.6 Å, Rh at 1.2 Å, Rh at 1.6 Å", "RhSi is chiral, and the search may have laid it in either hand"], "other_endings": [], "bonding": "shortest distance across 2.76 Å (Si–Sn, the film's atom first); contacts within 1.17 times their covalent radii and 0.7 Å of both atoms' shortest: Si–Sn 2.2 per nm² at 2.76–2.79 Å, Rh–Sr 9.9 per nm² at 2.92–3.67 Å, Si–Sr 8.8 per nm² at 3.09–3.56 Å", "structure": {"cell_A": [[4.5, 0.0, 0.0], [0.0, 20.283, 0.0], [0.0, 0.0, 38.4]], "symbols": "Sr Sn Sn Sr Sr Sn Sn Sr Sr Sn Sn Sr Sr Sn Sn Sr Sr Sn Sn Sr Sr Sn Sn Sr Sr Sn Sn Sr Sr Sn Sn Sr Si Rh Si Rh Rh Rh Si Si Si Rh Si Rh Rh Rh Si Si Si Rh Si Rh Rh Rh Si Si Si Rh Si Rh Rh Rh Si Si Si Rh Si Rh Rh Rh Si Si Si Rh Si Rh Rh Rh Si Si Si Rh Si Rh Rh Rh Si Si Si Rh Si Rh Rh Rh Si Si Si Rh Si Rh Rh Rh Si Si Si Rh Si Rh Rh Rh Si Si Si Rh Si Rh Rh Rh Si Si Si Rh Si Rh Rh Rh Si Si", "substrate_atoms": 32, "positions_from_the_learned_potential_A": [[1.13, 2.54, 7.27], [3.37, 5.07, 7.78], [1.13, 0.0, 9.74], [3.37, 2.54, 10.44], [1.14, 0.03, 13.07], [3.37, 2.49, 13.81], [1.12, 2.5, 15.72], [3.21, 4.99, 16.58], [1.13, 7.61, 7.27], [3.37, 10.14, 7.78], [1.13, 5.07, 9.74], [3.37, 7.61, 10.44], [1.09, 5.04, 13.2], [3.33, 7.6, 13.79], [1.08, 7.55, 15.63], [3.26, 9.88, 16.94], [1.13, 12.68, 7.27], [3.37, 15.21, 7.78], [1.13, 10.14, 9.74], [3.37, 12.68, 10.44], [1.08, 10.21, 13.34], [3.32, 12.69, 14.19], [1.02, 12.69, 16.14], [3.45, 15.88, 16.89], [1.13, 17.75, 7.27], [3.37, 0.0, 7.78], [1.13, 15.21, 9.74], [3.37, 17.75, 10.44], [1.11, 15.13, 13.31], [3.39, 17.74, 13.67], [1.14, 17.82, 15.49], [3.43, 20.18, 16.24], [3.78, 16.1, 31.13], [1.56, 9.99, 30.6], [2.82, 12.04, 30.54], [0.53, 12.56, 29.87], [2.85, 14.35, 29.75], [3.77, 10.19, 28.87], [0.64, 14.89, 29.19], [1.47, 10.94, 28.36], [3.72, 12.67, 27.91], [1.53, 13.4, 27.32], [2.87, 15.41, 27.31], [0.58, 16.04, 26.58], [2.84, 11.02, 26.31], [3.76, 13.66, 25.62], [0.63, 11.59, 25.63], [1.48, 14.37, 25.03], [3.74, 16.02, 24.57], [1.52, 9.97, 23.98], [2.88, 12.04, 23.98], [0.59, 12.62, 23.31], [2.84, 14.35, 23.03], [3.79, 10.22, 22.27], [0.62, 15.0, 22.31], [1.46, 10.97, 21.7], [3.71, 12.72, 21.29], [1.49, 13.47, 20.74], [2.88, 15.56, 20.37], [0.6, 16.09, 19.75], [2.79, 11.13, 19.77], [3.74, 13.62, 19.04], [0.64, 11.62, 18.93], [1.45, 14.21, 18.45], [3.78, 9.34, 31.13], [1.56, 3.23, 30.6], [2.82, 5.28, 30.54], [0.53, 5.8, 29.87], [2.85, 7.59, 29.75], [3.77, 3.43, 28.87], [0.64, 8.13, 29.19], [1.47, 4.18, 28.36], [3.72, 5.91, 27.91], [1.53, 6.64, 27.32], [2.87, 8.65, 27.31], [0.58, 9.28, 26.58], [2.84, 4.25, 26.31], [3.76, 6.9, 25.62], [0.63, 4.83, 25.63], [1.48, 7.61, 25.03], [3.74, 9.26, 24.57], [1.52, 3.21, 23.98], [2.88, 5.28, 23.98], [0.59, 5.87, 23.3], [2.83, 7.59, 23.03], [3.76, 3.49, 22.31], [0.62, 8.23, 22.31], [1.45, 4.21, 21.71], [3.72, 5.99, 21.27], [1.49, 6.73, 20.72], [2.88, 8.8, 20.39], [0.6, 9.34, 19.75], [2.82, 4.37, 19.78], [3.73, 6.95, 19.0], [0.62, 4.92, 19.12], [1.45, 7.55, 18.36], [3.78, 2.58, 31.13], [1.56, 16.75, 30.6], [2.82, 18.8, 30.54], [0.53, 19.32, 29.87], [2.85, 0.82, 29.75], [3.77, 16.95, 28.87], [0.64, 1.37, 29.19], [1.47, 17.7, 28.36], [3.72, 19.43, 27.91], [1.53, 20.16, 27.32], [2.87, 1.89, 27.31], [0.58, 2.52, 26.58], [2.84, 17.78, 26.31], [3.76, 0.14, 25.62], [0.63, 18.35, 25.63], [1.48, 0.85, 25.03], [3.74, 2.5, 24.57], [1.52, 16.73, 23.98], [2.88, 18.8, 23.98], [0.59, 19.38, 23.3], [2.84, 0.83, 23.02], [3.78, 16.99, 22.23], [0.62, 1.47, 22.3], [1.46, 17.74, 21.64], [3.72, 19.43, 21.26], [1.5, 20.21, 20.73], [2.86, 2.03, 20.49], [0.59, 2.6, 19.92], [2.8, 17.89, 19.65], [3.76, 0.22, 19.08], [0.61, 18.39, 18.85], [1.47, 0.96, 18.46]], "relaxed_positions_A": [[1.13, 2.54, 7.27], [3.37, 5.07, 7.78], [1.13, 0.0, 9.74], [3.37, 2.54, 10.44], [1.14, 0.06, 13.08], [3.35, 2.55, 13.77], [1.1, 2.55, 15.66], [3.18, 4.99, 16.58], [1.13, 7.61, 7.27], [3.37, 10.14, 7.78], [1.13, 5.07, 9.74], [3.37, 7.61, 10.44], [1.08, 5.09, 13.21], [3.32, 7.65, 13.82], [1.06, 7.55, 15.7], [3.29, 9.92, 16.98], [1.13, 12.68, 7.27], [3.37, 15.21, 7.78], [1.13, 10.14, 9.74], [3.37, 12.68, 10.44], [1.09, 10.26, 13.42], [3.38, 12.8, 14.18], [1.1, 12.71, 16.13], [3.47, 15.88, 16.9], [1.13, 17.75, 7.27], [3.37, 0.0, 7.78], [1.13, 15.21, 9.74], [3.37, 17.75, 10.44], [1.15, 15.19, 13.31], [3.42, 17.79, 13.65], [1.18, 17.89, 15.49], [3.45, 20.26, 16.23], [3.78, 16.09, 31.18], [1.56, 9.98, 30.65], [2.82, 12.03, 30.58], [0.53, 12.55, 29.92], [2.85, 14.34, 29.8], [3.76, 10.18, 28.91], [0.63, 14.88, 29.24], [1.47, 10.94, 28.41], [3.72, 12.67, 27.96], [1.52, 13.39, 27.37], [2.86, 15.4, 27.36], [0.58, 16.03, 26.62], [2.83, 11.01, 26.36], [3.76, 13.65, 25.67], [0.63, 11.58, 25.67], [1.48, 14.36, 25.08], [3.73, 16.01, 24.62], [1.51, 9.96, 24.03], [2.88, 12.03, 24.03], [0.6, 12.63, 23.37], [2.84, 14.35, 23.04], [3.79, 10.22, 22.31], [0.61, 14.98, 22.35], [1.47, 10.96, 21.76], [3.7, 12.68, 21.34], [1.47, 13.42, 20.76], [2.86, 15.51, 20.43], [0.59, 16.03, 19.78], [2.78, 11.08, 19.82], [3.71, 13.6, 19.06], [0.62, 11.59, 19.07], [1.43, 14.19, 18.47], [3.78, 9.33, 31.18], [1.56, 3.22, 30.65], [2.82, 5.27, 30.58], [0.53, 5.79, 29.92], [2.85, 7.58, 29.8], [3.76, 3.42, 28.91], [0.63, 8.12, 29.24], [1.47, 4.17, 28.41], [3.72, 5.9, 27.96], [1.52, 6.63, 27.37], [2.86, 8.64, 27.36], [0.58, 9.27, 26.62], [2.83, 4.25, 26.36], [3.76, 6.89, 25.67], [0.63, 4.82, 25.67], [1.48, 7.6, 25.08], [3.73, 9.25, 24.62], [1.51, 3.2, 24.03], [2.88, 5.27, 24.03], [0.6, 5.87, 23.37], [2.84, 7.59, 23.03], [3.76, 3.51, 22.34], [0.62, 8.21, 22.33], [1.46, 4.22, 21.75], [3.71, 5.93, 21.31], [1.49, 6.66, 20.73], [2.89, 8.74, 20.46], [0.62, 9.29, 19.82], [2.8, 4.31, 19.79], [3.75, 6.9, 19.02], [0.6, 4.83, 19.15], [1.48, 7.54, 18.42], [3.78, 2.57, 31.18], [1.56, 16.75, 30.65], [2.82, 18.79, 30.58], [0.53, 19.31, 29.92], [2.85, 0.82, 29.8], [3.76, 16.94, 28.91], [0.63, 1.36, 29.24], [1.47, 17.7, 28.41], [3.72, 19.43, 27.96], [1.52, 20.15, 27.37], [2.86, 1.88, 27.36], [0.58, 2.51, 26.62], [2.83, 17.77, 26.36], [3.76, 0.13, 25.67], [0.63, 18.34, 25.67], [1.48, 0.84, 25.08], [3.73, 2.49, 24.62], [1.51, 16.72, 24.03], [2.88, 18.79, 24.03], [0.6, 19.39, 23.38], [2.84, 0.83, 23.04], [3.78, 17.0, 22.26], [0.61, 1.46, 22.34], [1.47, 17.74, 21.71], [3.7, 19.38, 21.33], [1.48, 20.14, 20.79], [2.86, 1.97, 20.55], [0.59, 2.53, 19.98], [2.74, 17.84, 19.7], [3.74, 0.14, 19.13], [0.56, 18.33, 18.93], [1.46, 0.85, 18.55]], "largest_force_eV_per_A": 0.02}, "run_times": ["structure search with the learned potential PET-MAD and D3 (128 atoms): 227 s on 16 vCPUs (AMD EPYC).", "r²SCAN+rVV10 relaxation of a slab in our DFT code, 2 runs (96 to 128 atoms): 162 to 468 s each on 16 vCPUs (AMD EPYC).", "r²SCAN+rVV10 single point of a slab in our DFT code, 2 runs (96 to 128 atoms): 144 to 227 s each on 16 vCPUs (AMD EPYC, Intel Xeon).", "r²SCAN+rVV10 relaxation of a slab in our DFT code (32 atoms): 72 s on 16 vCPUs (Intel Xeon).", "r²SCAN+rVV10 single point of a slab in our DFT code (32 atoms): 84 s on 16 vCPUs (AMD EPYC)."]}